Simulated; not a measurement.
{"material": "amorphous SiO₂/largely crystalline HfO₂ with an oxide layer of 75% Ta and 25% Pr", "family": "dipole layers between amorphous silica and largely crystalline hafnia", "design": {"dopant": "Pr", "codopant": "Ta", "share": 75}, "added_cations_1e14_per_cm2": {"Pr": 1.81, "Ta": 5.44}, "method": "Learned potentials made this structure. NEP89 quenched the two films, and PET-MAD relaxed them, and then, with every mass set to 25 u, melted the middle of the stack at 5000 K, held it at 3200 K for 4.5 ps, cooled it to 1400 K in 9 ps and then to 100 K, and relaxed it. r²SCAN in our DFT code at 500 eV (PAW, Γ point, dipole correction) then relaxed it for up to 12 steps, towards 0.12 eV/Å. Atoms tagged 0 stayed where the potentials put them, and those tagged 2 moved as one body. The undoped stacks' and crystalline oxides' values were calculated beforehand in our DFT code, with the same PAW files. A threshold shift is the vacuum step of a blank, which is the same stack with a layer of HfO₂, less this stack's. The learned potential is poor for open 4f shells, so it melted La in place of Pr, and only the DFT relaxation tells the two apart. There Pr is trivalent, with its 4f electrons held in the core, so their levels are left out of the gap.", "check_against_measurements": "This method missed its check: for six elements, differences between mean shifts were 0.32 V off, where 0.25 was allowed and predicting no change gives 0.44. That supports a large change's direction, and not its size. The other quantities are unchecked. No measured shift was compared for Pr.", "limits": "There is no silicon channel, gate metal or fixed charge, and the layer was put at the interface by hand. The potentials have no explicit long-range electrostatics. PET-MAD's energies favour large dipoles more than r²SCAN's do, so it probably exaggerates differences between layers. The slab's free faces can set its gap. The melt's height is fixed by an assumed volume for each oxide, which the added thickness mostly repeats.", "note": "This is one small glass. Its step scatters from glass to glass by 0.6 to 1.2 V, depending on the layer, so only the mean of many is a prediction. A state's shares are as our DFT code divides it among the atoms, and another division would give other shares.", "caution": "Some of these results are doubtful; see the notes after them.", "zero_of_the_shifts": "The blank only adds HfO₂ to HfO₂, which should shift nothing, yet its vacuum step lies 0.26 ± 0.05 V from that of the stack with no layer, for an unknown cause. So the zero of these shifts is unsure by about that much, and those from the blank were mostly more negative than the measured ones. This layer's mean shift is negative from the blank and positive from the stack with no layer, so the calculation doesn't show which way it moves a threshold.", "threshold_shift_of_all_cells_V": {"mean": -0.26, "standard_error": 0.074, "cells": 127, "mean_from_the_stack_with_no_layer": 0.009}, "r2SCAN": {"vacuum_step_hafnia_less_silica_eV": -0.055, "slab_gap_eV": 2.972, "highest_filled_state_shares": {"O": 0.95, "Si": 0.0, "Hf": 0.05, "Ta": 0.0, "Pr": 0.0}, "lowest_empty_state_shares": {"O": 0.34, "Si": 0.01, "Hf": 0.02, "Ta": 0.62, "Pr": 0.01}, "threshold_shift_V": -1.373, "largest_force_left_eV_per_angstrom": 0.117, "dopants": {"Pr": {"effective_coordination_number": 7.42, "oxygen_bond_angstrom": 2.485, "share_of_its_oxygens_on_Si": 0.47, "share_of_its_oxygens_on_Hf": 0.53}, "Ta": {"effective_coordination_number": 4.91, "oxygen_bond_angstrom": 1.945, "share_of_its_oxygens_on_Si": 0.29, "share_of_its_oxygens_on_Hf": 0.5}}, "Si_O_Si_bridges": 41, "oxygens_on_one_Si": 15, "O_O_bonds": 0}, "structure_from_the_learned_potentials": {"cell_angstrom": [10.5, 10.5, 30.0], "elements": "O Si Si Si O O O Si O O O Si Si O Si O Si Si Si O Si O O Si O O O Si Si O O O O O Si O O Si O O Si O O O O Si O O Si O O O O Si O Si O O O Si Si O O Si O O O O O O O O O O O O O O O Hf O O O Hf O O O Hf O O Hf O Hf O O O O Hf O O O Hf O O Hf O O Hf Hf Hf O O O Hf O Hf O O O O O Hf Hf Hf Hf O O O Hf Hf O O Hf O O O Hf Hf Hf O Hf O O O O O O O Ta Ta O O O O O O Pr O Ta O Ta O O O Ta O Pr O Ta O", "tags": "00111100000110111001000110100110001110100111110011010100111110001101111012212111111212121221211121122221122121122121221212122111122212221121222111111111111111111111111111", "positions_angstrom": [[3.377, 3.662, 6.003], [4.443, 4.417, 6.987], [6.872, 6.246, 9.151], [3.978, 2.062, 11.88], [8.542, 6.718, 12.781], [2.734, 9.173, 11.421], [4.053, 10.207, 8.452], [3.452, 9.07, 7.449], [10.32, 10.194, 5.817], [0.429, 7.787, 7.1], [9.6, 4.135, 7.315], [4.263, 8.946, 11.924], [4.937, 10.434, 9.776], [0.727, 4.237, 5.359], [6.866, 7.306, 17.925], [6.382, 0.61, 9.479], [1.175, 9.281, 10.94], [1.226, 7.245, 8.448], [0.24, 4.218, 8.433], [7.392, 2.79, 16.452], [5.361, 7.169, 6.931], [0.87, 9.965, 8.272], [9.397, 2.346, 5.326], [8.556, 6.923, 14.365], [0.744, 0.339, 10.422], [4.699, 8.564, 6.545], [8.296, 2.162, 10.592], [9.644, 3.925, 5.728], [10.428, 0.563, 8.947], [5.148, 9.023, 10.564], [8.951, 10.489, 9.427], [4.219, 6.012, 6.864], [7.773, 5.666, 7.959], [6.551, 6.678, 5.939], [1.072, 2.681, 13.143], [4.535, 3.288, 11.023], [10.206, 3.707, 9.815], [0.819, 9.331, 6.772], [8.405, 7.112, 17.381], [2.749, 7.837, 8.287], [1.814, 3.294, 6.206], [7.606, 6.844, 10.442], [2.451, 2.27, 12.408], [9.932, 9.112, 20.363], [2.375, 3.57, 19.544], [4.467, 5.928, 12.4], [6.019, 4.172, 6.594], [0.948, 5.666, 8.545], [7.781, 0.656, 10.316], [4.08, 0.851, 10.813], [9.992, 1.498, 7.693], [0.48, 9.13, 12.438], [1.41, 1.772, 5.796], [4.59, 4.481, 9.98], [2.364, 9.515, 6.321], [7.235, 5.285, 6.449], [4.303, 7.516, 12.721], [3.887, 5.674, 10.875], [0.815, 8.015, 9.917], [9.241, 3.365, 11.056], [7.566, 5.934, 11.795], [4.112, 3.984, 8.512], [5.928, 7.349, 8.459], [10.37, 1.303, 6.112], [6.1, 4.946, 9.714], [10.336, 3.148, 12.2], [1.483, 3.366, 7.804], [9.775, 8.022, 14.655], [7.463, 0.054, 11.802], [8.255, 4.522, 11.5], [6.085, 5.69, 12.431], [8.346, 4.826, 5.333], [0.153, 2.07, 18.841], [3.428, 5.246, 22.857], [10.427, 10.496, 22.854], [6.488, 5.713, 18.566], [6.926, 7.774, 22.666], [5.186, 1.294, 20.874], [1.824, 8.45, 19.321], [3.419, 7.687, 20.451], [5.931, 4.169, 20.753], [1.681, 1.02, 20.972], [0.909, 6.172, 16.112], [10.428, 3.772, 24.242], [5.061, 3.987, 15.955], [8.676, 2.479, 24.614], [5.074, 6.648, 21.056], [1.677, 1.109, 23.136], [1.752, 6.584, 21.094], [5.176, 7.731, 24.622], [3.428, 3.771, 24.239], [7.301, 7.765, 14.852], [5.179, 1.108, 23.136], [9.976, 3.597, 16.848], [3.453, 6.499, 18.711], [4.579, 9.263, 19.852], [3.426, 2.52, 22.653], [6.838, 5.913, 20.53], [8.511, 1.194, 21.006], [1.681, 4.919, 24.673], [3.427, 10.493, 22.85], [8.677, 6.364, 23.153], [1.676, 2.478, 24.607], [8.179, 3.435, 19.301], [9.283, 2.634, 14.948], [8.678, 10.175, 24.67], [10.428, 5.248, 22.861], [6.319, 9.826, 19.356], [10.426, 9.028, 24.249], [2.002, 7.525, 17.574], [7.019, 7.888, 19.521], [5.177, 2.478, 24.608], [10.42, 2.524, 22.655], [0.018, 7.29, 20.406], [5.178, 4.918, 24.672], [10.213, 0.496, 20.253], [10.418, 7.775, 22.667], [8.675, 7.732, 24.628], [2.602, 9.88, 14.47], [6.926, 2.522, 22.654], [8.882, 5.51, 15.112], [8.677, 1.112, 23.139], [6.85, 2.525, 20.483], [5.18, 6.36, 23.15], [6.929, 3.771, 24.241], [8.992, 0.159, 18.551], [3.431, 9.064, 17.096], [4.411, 1.047, 16.145], [4.646, 5.331, 17.513], [3.427, 9.027, 24.245], [6.929, 5.247, 22.858], [1.678, 10.174, 24.667], [8.705, 2.095, 17.951], [5.176, 10.174, 24.668], [1.675, 7.732, 24.62], [8.679, 4.92, 24.674], [9.733, 5.599, 16.986], [3.29, 2.033, 20.416], [6.928, 9.026, 24.248], [0.282, 6.492, 18.513], [1.678, 6.361, 23.15], [6.928, 10.494, 22.854], [3.425, 7.772, 22.665], [1.495, 1.458, 16.461], [1.842, 7.02, 13.948], [3.692, 5.161, 13.603], [3.432, 6.5, 16.113], [1.266, 3.977, 14.136], [5.569, 2.474, 16.883], [1.71, 2.761, 17.942], [4.946, 3.392, 18.38], [5.743, 6.884, 16.778], [1.016, 9.053, 16.222], [6.61, 1.299, 18.546], [8.8, 6.284, 20.975], [2.945, 1.366, 18.475], [5.206, 8.514, 15.214], [6.574, 9.055, 17.493], [2.358, 5.299, 15.045], [7.809, 2.161, 13.695], [2.731, 0.083, 16.243], [5.025, 1.916, 13.108], [9.229, 1.122, 16.093], [0.303, 1.622, 14.07], [1.06, 8.62, 14.185], [6.823, 10.414, 14.93], [8.754, 9.454, 16.444], [5.029, 9.833, 13.046], [6.558, 0.773, 13.336], [2.478, 4.117, 16.703]]}, "structure_after_r2SCAN": {"cell_angstrom": [10.5, 10.5, 30.0], "elements": "O Si Si Si O O O Si O O O Si Si O Si O Si Si Si O Si O O Si O O O Si Si O O O O O Si O O Si O O Si O O O O Si O O Si O O O O Si O Si O O O Si Si O O Si O O O O O O O O O O O O O O O Hf O O O Hf O O O Hf O O Hf O Hf O O O O Hf O O O Hf O O Hf O O Hf Hf Hf O O O Hf O Hf O O O O O Hf Hf Hf Hf O O O Hf Hf O O Hf O O O Hf Hf Hf O Hf O O O O O O O Ta Ta O O O O O O Pr O Ta O Ta O O O Ta O Pr O Ta O", "tags": "00111100000110111001000110100110001110100111110011010100111110001101111012212111111212121221211121122221122121122121221212122111122212221121222111111111111111111111111111", "positions_angstrom": [[3.377, 3.662, 6.003], [4.443, 4.417, 6.987], [6.856, 6.226, 9.148], [4.005, 2.031, 11.883], [8.415, 6.725, 12.773], [2.698, 9.192, 11.448], [4.053, 10.207, 8.452], [3.452, 9.07, 7.449], [10.32, 10.194, 5.817], [0.429, 7.787, 7.1], [9.6, 4.135, 7.315], [4.217, 8.903, 11.951], [4.94, 10.383, 9.786], [0.727, 4.237, 5.359], [6.652, 7.026, 17.859], [6.392, 0.522, 9.464], [1.142, 9.27, 10.957], [1.226, 7.245, 8.448], [0.24, 4.218, 8.433], [7.29, 2.585, 16.459], [5.361, 7.169, 6.931], [0.87, 9.965, 8.272], [9.397, 2.346, 5.326], [8.427, 6.889, 14.359], [0.739, 0.338, 10.422], [4.699, 8.564, 6.545], [8.249, 2.132, 10.576], [9.644, 3.925, 5.728], [10.428, 0.563, 8.947], [5.09, 8.966, 10.575], [8.958, 10.468, 9.416], [4.219, 6.012, 6.864], [7.773, 5.666, 7.959], [6.551, 6.678, 5.939], [1.042, 2.47, 13.077], [4.492, 3.291, 11.032], [10.139, 3.724, 9.792], [0.819, 9.331, 6.772], [8.218, 6.886, 17.363], [2.749, 7.837, 8.287], [1.814, 3.294, 6.206], [7.581, 6.788, 10.448], [2.477, 2.174, 12.411], [9.706, 8.701, 20.25], [2.294, 3.132, 19.46], [4.365, 5.885, 12.377], [6.019, 4.172, 6.594], [0.948, 5.666, 8.545], [7.78, 0.606, 10.316], [4.116, 0.837, 10.805], [9.992, 1.498, 7.693], [0.409, 9.07, 12.418], [1.41, 1.772, 5.796], [4.575, 4.472, 9.98], [2.364, 9.515, 6.321], [7.235, 5.285, 6.449], [4.21, 7.465, 12.733], [3.85, 5.682, 10.815], [0.809, 8.01, 9.91], [9.208, 3.326, 11.051], [7.489, 5.874, 11.801], [4.112, 3.984, 8.512], [5.928, 7.349, 8.459], [10.37, 1.303, 6.112], [6.091, 4.915, 9.696], [10.358, 3.022, 12.116], [1.483, 3.366, 7.804], [9.659, 7.968, 14.677], [7.464, -0.025, 11.788], [8.234, 4.472, 11.558], [5.987, 5.621, 12.399], [8.346, 4.826, 5.333], [-0.004, 1.823, 18.782], [3.219, 4.728, 22.745], [10.218, 9.977, 22.742], [6.306, 5.359, 18.397], [6.717, 7.255, 22.555], [5.017, 0.774, 20.721], [1.644, 8.084, 19.317], [3.217, 7.202, 20.399], [5.664, 3.691, 20.625], [1.491, 0.555, 20.852], [0.722, 6.027, 16.036], [10.218, 3.254, 24.131], [4.917, 3.664, 15.782], [8.467, 1.96, 24.502], [4.87, 6.15, 20.943], [1.468, 0.591, 23.025], [1.533, 6.102, 20.977], [4.967, 7.213, 24.511], [3.219, 3.253, 24.128], [7.169, 7.719, 14.864], [4.97, 0.59, 23.025], [9.898, 3.391, 16.833], [3.259, 6.137, 18.591], [4.341, 8.834, 19.838], [3.217, 2.002, 22.542], [6.623, 5.417, 20.372], [8.284, 0.694, 20.9], [1.472, 4.4, 24.562], [3.218, 9.975, 22.739], [8.468, 5.846, 23.042], [1.467, 1.96, 24.496], [8.013, 3.125, 19.338], [9.408, 2.361, 14.92], [8.468, 9.657, 24.559], [10.219, 4.73, 22.75], [6.056, 9.477, 19.4], [10.217, 8.51, 24.138], [1.851, 7.256, 17.554], [6.736, 7.526, 19.474], [4.968, 1.959, 24.497], [10.211, 2.006, 22.544], [-0.214, 6.871, 20.358], [4.969, 4.399, 24.561], [10.02, 0.082, 20.146], [10.209, 7.257, 22.556], [8.465, 7.214, 24.517], [2.557, 9.636, 14.577], [6.717, 2.003, 22.542], [8.749, 5.454, 15.05], [8.468, 0.593, 23.028], [6.673, 2.09, 20.404], [4.97, 5.842, 23.039], [6.72, 3.252, 24.13], [8.922, -0.112, 18.443], [3.277, 8.769, 17.141], [4.298, 0.654, 16.145], [4.452, 5.018, 17.335], [3.218, 8.508, 24.134], [6.72, 4.728, 22.747], [1.469, 9.656, 24.556], [8.556, 1.848, 17.924], [4.967, 9.655, 24.557], [1.465, 7.214, 24.509], [8.47, 4.401, 24.563], [9.546, 5.397, 16.917], [3.094, 1.543, 20.298], [6.718, 8.508, 24.137], [0.113, 6.16, 18.442], [1.468, 5.843, 23.039], [6.719, 9.975, 22.742], [3.216, 7.253, 22.554], [1.38, 1.406, 16.26], [1.658, 6.924, 13.907], [3.491, 5.067, 13.474], [3.282, 6.276, 15.988], [1.088, 3.695, 14.193], [5.457, 2.177, 16.739], [1.48, 2.566, 17.826], [4.733, 3.046, 18.19], [5.523, 6.672, 16.705], [0.866, 8.978, 16.278], [6.494, 0.98, 18.495], [8.578, 5.834, 20.857], [2.633, 0.921, 18.307], [5.047, 8.539, 15.316], [6.386, 8.81, 17.488], [2.146, 5.201, 14.942], [7.866, 2.012, 13.695], [2.525, -0.125, 16.448], [5.092, 1.882, 13.075], [9.188, 0.897, 16.051], [0.27, 1.295, 13.856], [0.96, 8.574, 14.187], [6.725, 10.387, 14.995], [8.539, 9.241, 16.425], [5.008, 9.774, 13.061], [6.566, 0.683, 13.341], [2.31, 4.002, 16.682]]}, "notes_on_the_results": {"known_limit": "Where our DFT code holds a lanthanide's 4f shell in the core, it uses pslibrary's PAW files with an added f projector. That projector was set by agreement with VASP, so a repeat in VASP isn't wholly independent. "}, "run_times": ["melt and quench of 2 cells with the learned potential PET-MAD, 64 runs (170 atoms): 3,091 to 5,997 s each on 4 vCPUs (AMD EPYC, Intel Xeon).", "r²SCAN relaxation in our DFT code, 128 runs (170 atoms): 136 to 836 s each on 16 vCPUs (AMD EPYC, Intel Xeon).", "HSE06 single point in our DFT code, 4 runs (170 atoms): 491 to 578 s each on 16 vCPUs (AMD EPYC)."]}